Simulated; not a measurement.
{"material": "amorphous Sn₇₄Hf₂₆ oxide", "family": "amorphous oxide semiconductors", "design": {"base": "Sn", "second": "Hf", "second_percent": 26, "third": null, "third_percent": 0, "fourth": null, "fourth_percent": 0}, "nominal_atomic_percent": {"Hf": 8.67, "O": 66.67, "Sn": 24.67}, "method": "One cell of this glass, which learned potentials quenched from the melt and DFT then relaxed. One cell's values scatter about the glass's. Springs kept the hot anions from pairing. So fast a quench leaves more disorder than a real glass has, and the composition may really crystallise or unmix. VASP then calculated the cells in r²SCAN+rVV10 at one k-point, without spin. A cell counts as relaxed if no force is over 0.15 eV/Å. A learned potential proposes how the ions follow a strain or a field, and directions in which it slides are pinned. That can leave one cell's modulus a fifth too high. The moduli are Voigt's averages, an upper bound. Neighbours are counted within 1.32 times the cation's usual distance to its three nearest anions, and their means are over the cations. The mean bond length averages each kind of bond's median. The formation energy is from the elements' crystals and molecules, whose runs had their own cutoff and k-meshes, with no correction. The electrons' responses are plain r²SCAN's. The spectrum is of independent electrons on a finer mesh, with the empty bands raised by HSE06's shift. Tauc's line is fitted where α is 30,000 to 200,000 per cm, and no gap is given where it ends well below the cells' lowest transitions. The index is at 633 nm, from ε∞ in a finite field, with that spectrum's dispersion.", "check_against_measurements": {"summary": "Against measurements on dense films and bulk glasses of oxides and oxynitrides, this method's mean error, and its root-mean-square error in a change, were: density 1% low and 5% (45 cases); Young's modulus 18% low and 21% (29 cases); index 1% high and 3% (34 cases); dielectric constant κ 3% low and 37% (76 cases); Tauc gap 13% low and 23% (31 cases, and 1 with no value). Over amorphous materials of all sorts, they were 1% high and 2% for 50 bond lengths, and 1% high and 13% for 53 coordination numbers. No formation energy or thermal conductivity was compared.", "properties": {"density": {"bar": "met", "least_change_taken_as_resolved": "12%"}, "Young's modulus": {"bar": "missed, with an error in a change of 21% (23% among films), against a bar of 11% and 64% for predicting no change", "least_change_taken_as_resolved": "26%"}, "refractive index": {"bar": "missed, with an error in a change of 4.1% among films, against a bar of 3.5% and 19% for predicting no change", "least_change_taken_as_resolved": "7%"}, "dielectric constant κ": {"bar": "missed, with an error in a change of 37% (45% among films), against a bar of 15% and 90% for predicting no change", "least_change_taken_as_resolved": "57%"}, "mean bond length": {"bar": "missed, with an error in a change of 2.7% among films, against a bar of 2% and 22% for predicting no change", "least_change_taken_as_resolved": "4%"}, "mean coordination number": {"bar": "missed, with an error in a change of 13% (15% among films), against a bar of 10% and 69% for predicting no change", "least_change_taken_as_resolved": "17%"}}}, "atoms_in_the_cell": {"Hf": 9, "O": 68, "Sn": 25}, "density_g_per_cm3": 7.362, "youngs_modulus_gpa": 132.975, "mean_coordination": 6.088, "mean_bond_length_angstrom": 2.083, "formation_energy_ev_per_atom": -2.258, "bulk_modulus_gpa": 116.533, "shear_modulus_gpa": 50.761, "failures": [], "structure_from_the_learned_potential": {"cubic_cell_side_angstrom": 10.871, "positions_angstrom": {"Hf": [[1.415, 10.176, 9.745], [4.893, 5.741, 0.572], [9.26, 0.647, 3.936], [10.258, 4.562, 7.869], [3.008, 4.348, 3.022], [9.167, 8.43, 7.538], [1.262, 7.517, 6.974], [4.502, 7.458, 3.39], [10.82, 6.43, 3.758]], "O": [[9.612, 5.087, 4.668], [4.998, 4.454, 2.214], [6.245, 6.093, 6.753], [6.154, 3.353, 5.338], [2.013, 0.415, 3.327], [0.42, 7.892, 5.082], [5.681, 9.366, 3.296], [0.434, 3.08, 6.615], [3.145, 3.243, 4.813], [10.755, 0.076, 5.41], [0.694, 7.624, 2.272], [3.255, 6.351, 2.042], [3.388, 2.167, 7.187], [3.38, 7.638, 7.734], [5.175, 1.355, 9.559], [9.146, 2.528, 8.071], [7.021, 5.272, 0.049], [4.203, 5.698, 4.37], [5.305, 1.459, 3.774], [6.533, 6.999, 3.989], [9.956, 5.278, 2.082], [1.961, 9.355, 6.147], [0.456, 9.015, 0.185], [4.501, 8.096, 5.423], [5.336, 6.709, 9.551], [10.733, 2.241, 3.259], [7.928, 10.418, 4.818], [6.192, 1.372, 7.109], [3.034, 5.783, 10.534], [0.416, 5.984, 10.677], [7.512, 4.568, 3.427], [0.151, 0.715, 8.796], [2.925, 8.597, 10.619], [6.055, 2.139, 1.219], [2.229, 5.939, 6.057], [5.435, 7.583, 1.403], [8.113, 2.088, 3.02], [9.154, 7.688, 3.24], [3.993, 0.118, 5.333], [6.563, 3.718, 8.532], [8.487, 10.342, 7.839], [4.05, 4.597, 7.402], [8.943, 1.913, 5.598], [6.086, 9.581, 10.169], [7.892, 7.636, 8.655], [10.371, 6.543, 7.265], [3.12, 10.091, 8.596], [3.013, 8.945, 3.378], [1.531, 3.697, 1.328], [4.641, 10.72, 1.345], [1.34, 5.066, 3.7], [8.044, 9.791, 2.008], [8.878, 5.193, 9.213], [10.492, 10.093, 3.012], [1.427, 4.918, 8.235], [2.852, 2.756, 9.816], [10.841, 3.47, 9.613], [8.807, 7.542, 0.407], [2.265, 0.598, 0.282], [5.54, 9.465, 7.748], [0.289, 8.826, 8.256], [7.781, 1.309, 9.973], [8.823, 3.398, 0.485], [4.97, 3.857, 10.487], [10.561, 0.942, 0.736], [8.338, 7.716, 5.797], [3.313, 2.254, 2.181], [8.347, 4.67, 6.762]], "Sn": [[4.016, 10.78, 3.261], [7.002, 5.877, 8.68], [4.079, 1.636, 0.406], [7.615, 8.678, 4.077], [6.269, 3.045, 3.042], [7.68, 5.797, 5.182], [6.237, 9.44, 1.269], [4.283, 6.299, 6.326], [1.651, 4.333, 10.254], [3.835, 9.558, 6.675], [1.798, 7.226, 0.663], [9.751, 1.885, 10.096], [7.55, 2.829, 6.768], [9.849, 8.735, 1.585], [9.376, 3.706, 3.104], [1.256, 1.669, 1.821], [6.94, 3.164, 10.615], [9.22, 5.621, 0.274], [2.253, 3.935, 6.555], [10.372, 1.257, 6.95], [4.462, 8.525, 9.329], [1.187, 9.654, 4.284], [4.487, 3.078, 8.651], [4.641, 2.003, 5.612], [6.713, 0.051, 8.659]]}}, "structure_relaxed_by_dft": {"cubic_cell_side_angstrom": 10.85, "positions_angstrom": {"Hf": [[1.412, 10.133, 9.702], [4.888, 5.729, 0.557], [9.232, 0.639, 3.892], [10.222, 4.551, 7.842], [3.002, 4.333, 3.011], [9.179, 8.413, 7.519], [1.28, 7.486, 6.969], [4.495, 7.442, 3.378], [10.8, 6.427, 3.752]], "O": [[9.615, 5.095, 4.712], [5.004, 4.46, 2.21], [6.227, 6.081, 6.754], [6.118, 3.362, 5.335], [2.025, 0.429, 3.345], [0.395, 7.889, 5.095], [5.683, 9.345, 3.293], [0.415, 3.047, 6.611], [3.131, 3.221, 4.794], [10.716, 0.066, 5.394], [0.696, 7.614, 2.27], [3.251, 6.33, 2.029], [3.37, 2.151, 7.169], [3.38, 7.605, 7.728], [5.168, 1.348, 9.527], [9.109, 2.527, 8.054], [6.998, 5.262, 0.059], [4.185, 5.681, 4.354], [5.306, 1.454, 3.761], [6.514, 6.976, 3.975], [9.916, 5.256, 2.105], [1.984, 9.315, 6.127], [0.436, 8.991, 0.171], [4.51, 8.076, 5.41], [5.331, 6.704, 9.533], [10.729, 2.225, 3.292], [7.889, 10.414, 4.805], [6.18, 1.349, 7.077], [3.02, 5.778, 10.499], [0.398, 5.967, 10.668], [7.513, 4.551, 3.467], [0.15, 0.716, 8.798], [2.897, 8.579, 10.574], [6.031, 2.129, 1.199], [2.212, 5.921, 6.028], [5.413, 7.586, 1.39], [8.105, 2.093, 2.98], [9.128, 7.697, 3.24], [3.995, 0.112, 5.323], [6.543, 3.706, 8.506], [8.526, 10.362, 7.79], [4.027, 4.575, 7.378], [8.917, 1.931, 5.552], [6.093, 9.564, 10.148], [7.883, 7.648, 8.64], [10.349, 6.547, 7.268], [3.151, 10.082, 8.58], [3.008, 8.924, 3.363], [1.516, 3.686, 1.321], [4.633, 10.681, 1.33], [1.331, 5.044, 3.697], [8.061, 9.847, 1.977], [8.856, 5.195, 9.193], [10.494, 10.083, 3.002], [1.418, 4.914, 8.202], [2.834, 2.74, 9.793], [10.819, 3.46, 9.574], [8.758, 7.523, 0.45], [2.241, 0.58, 0.288], [5.564, 9.432, 7.723], [0.329, 8.829, 8.24], [7.771, 1.28, 9.947], [8.796, 3.391, 0.452], [4.951, 3.863, 10.453], [10.509, 0.953, 0.776], [8.31, 7.698, 5.803], [3.32, 2.258, 2.17], [8.324, 4.662, 6.757]], "Sn": [[4.017, 10.758, 3.252], [6.995, 5.882, 8.669], [4.058, 1.61, 0.393], [7.591, 8.656, 4.1], [6.265, 3.04, 3.015], [7.651, 5.786, 5.186], [6.254, 9.428, 1.268], [4.269, 6.275, 6.31], [1.641, 4.324, 10.226], [3.853, 9.536, 6.665], [1.793, 7.204, 0.664], [9.732, 1.885, 10.091], [7.521, 2.823, 6.744], [9.829, 8.737, 1.58], [9.384, 3.698, 3.183], [1.251, 1.661, 1.828], [6.919, 3.142, 10.571], [9.183, 5.603, 0.29], [2.226, 3.913, 6.524], [10.303, 1.225, 6.949], [4.466, 8.515, 9.314], [1.191, 9.644, 4.287], [4.464, 3.068, 8.632], [4.631, 1.995, 5.598], [6.723, 0.042, 8.627]]}}, "run_times": ["melt and quench on the learned potential PET-MAD-S 1.6 (with VASP's single points, to correct its pressure), 6 runs (99 to 102 atoms): 2,201 to 5,829 s each on 16 vCPUs (AMD EPYC, Intel Xeon).", "r²SCAN+rVV10 relaxation in VASP, 6 runs (99 to 102 atoms): 496 to 2,157 s each on 16 vCPUs (AMD EPYC, Intel Xeon).", "r²SCAN response to a field in VASP, 4 runs (99 to 102 atoms): 1,207 to 2,311 s each on 16 vCPUs (AMD EPYC, Intel Xeon).", "r²SCAN+rVV10 force constants in VASP, 4 runs (99 to 102 atoms): 431 to 1,086 s each on 16 vCPUs (AMD EPYC).", "r²SCAN+rVV10 elastic constants in VASP, 5 runs (99 to 102 atoms): 1,103 to 1,270 s each on 16 vCPUs (AMD EPYC, Intel Xeon).", "HSE06 levels in VASP, 4 runs (99 to 102 atoms): 248 to 405 s each on 16 vCPUs (AMD EPYC, Intel Xeon).", "r²SCAN optical spectrum in VASP, 4 runs (99 to 102 atoms): 1,316 to 2,142 s each on 16 vCPUs (AMD EPYC, Intel Xeon).", "r²SCAN+rVV10 elastic constants in VASP, with no result: 1,232 s on 16 vCPUs (AMD EPYC)."]}